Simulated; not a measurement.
{"formula": "Cd4BeSe5", "space_group": "I-4", "property": "point defect", "of": {"defect": "V on Cd's site"}, "method": {"name": "r²SCAN+rVV10 supercell at one k-point, searched from several starting structures in PBEsol, corrected for its size, and set against HSE06's band edges", "program": "VASP 6.6.1, with our DFT code for the band edges and the permittivity, and pydefect 0.10.1 for the correction", "known_error": "Twenty-nine levels of Ti to Cu, nearly all in tetrahedral semiconductors, were 0.2 eV from measured ones on average, but both in gaps of over 3.5 eV were 0.8 too high; formation energies were 0.5 eV off for Schottky and Frenkel pairs, nearly all in halides, and a like calculation of neutral oxygen vacancies was 0.8 eV off."}, "notes": ["Charges from +3 to −1 were calculated, in a supercell of 50 atoms whose images lie 11.0 Å apart. There, at one mean-value k-point, away from Γ, VASP relaxed 27 defect structures with PBEsol, and then, with r²SCAN+rVV10, the best at each charge that the defect held. A relaxation stops, often at its first step in the second functional, once it is predicted to gain under 4 meV more in the first or 8 meV in the second, and that gain is counted. One that runs out of steps may have up to 50 meV left. The size correction (after Kumagai and Oba) uses a static permittivity of 9.7 to 9.8 by axis.", "Where V has a partly filled d or f shell, its levels are less sure, since r²SCAN misplaces such a shell.", "The remaining notes are on the crystal's structure and ground state.", "The gap in r²SCAN+rVV10 is typically 20 to 30% too narrow, by our tests."], "caution": "Some of these results are doubtful; see the notes after them.", "values": {"host_band_gap_eV": 1.97, "stable_charges": [1, 0], "transition_levels": [{"charges": "+1/0", "above_valence_band_eV": 1.36, "below_conduction_band_eV": 0.61}], "formation_energy_with_fermi_level_at_valence_band_top_eV": {"+3": 0.49, "+2": -0.03, "+1": -0.18, "0": 1.19, "-1": 4.14}, "formation_energy_with_fermi_level_in_mid_gap_eV": 0.81, "growth_for_these_energies": {"favours_the_defect": "most", "chemical_potentials_from_elements_at_0_K_eV": {"V": -0.68, "Cd": 0.0}, "in_equilibrium_with": ["the phases into which the crystal would decompose, in its place", "solid CdSe from the Materials Project", "solid VSe from the Materials Project"]}, "unpaired_electrons": {"+1": 2, "0": 3}, "capture_of_a_carrier": {"charge_before": 0, "captures": "hole", "zero_phonon_line_eV": 1.36, "relaxation_energy_eV": 0.43, "mean_phonon_energy_meV": 25, "huang_rhys_factor": 17.5, "classical_barrier_to_nonradiative_capture_eV": 0.51, "emission_peak_if_radiative_eV": 0.93, "emission_width_at_300_K_eV": 0.36}}, "structure": {"cell": {"a": 9.291, "c": 5.929}, "sites": [["Cd", "8g", 0.1036, 0.2903, 0.4995], ["Be", "2a", 0, 0, 0], ["Se", "2c", 0, 0.5, 0.25], ["Se", "8g", 0.085, 0.8198, 0.7844]], "relaxed_in": "r²SCAN+rVV10", "starting_structure": "a calculated one, made by putting other elements into a structure from the Materials Project or the Crystallography Open Database and relaxing it with the learned potential PET-OMat"}, "ground_state": {"method": "r²SCAN+rVV10", "program": "our DFT code", "energy_above_hull_meV_per_atom": 15, "magnetic_order": "none"}, "notes_on_the_results": {"notes": ["Aligned by the mean electrostatic potential, HSE06's valence-band top lies 0.28 eV below r²SCAN+rVV10's, and its conduction-band bottom 0.22 eV above r²SCAN+rVV10's, whose gap is 1.47 eV with the supercell's settings. Unless it is said below, a deep level stays put while those edges move, so its depth changes by that edge's shift.", "At a charge of +1, with two unpaired electrons and 90% of the atoms' spin on one V, it has 4 Se at 2.45 to 2.49 Å, where Cd had 4 Se at 2.64 Å. At a charge of 0, with three unpaired electrons and 94% of the atoms' spin on one V, it has 4 Se at 2.55 to 2.58 Å, where Cd had 4 Se at 2.64 Å.", "These energies put the crystal 15 meV per atom above its competing phases of other formulas, which is within the functional's error, so it is taken as level with them, which narrows the chemical potentials' range or fixes them.", "At a charge of 0 the defect can capture a hole from the valence-band top, which frees 1.36 eV. The atoms then move, by 3.9 amu^½ Å in mass-weighted distance, and give 0.43 eV to phonons, so the emission peaks at 0.93 eV. Of that relaxation, 0.11 eV is the correction for the cell's size, mostly for the ions' polarisation beyond it. The motion and its forces are only those within the cell. By the forces that set off that motion, the phonons' mean energy is 25 meV, and so the Huang–Rhys factor is 17. That makes the band 0.24 eV wide at half its height in the cold, and 0.36 eV at 300 K. The two states' parabolas cross 0.51 eV up, which is the classical barrier to capture without light. Any error in HSE06's gap passes into these energies. Stiff modes rule the phonons' mean energy, so the Huang–Rhys factor is a lower bound. This isn't the light of a transition within V's own d or f shells, which wasn't calculated. In our tests in GaN, this method's emission peaks were 0.15 to 0.9 eV too low.", "With the Fermi level less than 0.18 eV above the valence-band top its energy is below zero, so it would form until it had pushed the Fermi level back.", "At a charge of −1, where it isn't stable, the last carriers may be the band's own, which only so small a cell holds near the defect. Only the nearest neighbours are listed, so longer bonds may be left out."]}, "run_times": {"this_property": ["Our DFT code, r²SCAN single point, 2 runs (10 atoms): 8 s (32 k-points) and 23 s (160 k-points) on 4 vCPUs (AMD EPYC).", "Our DFT code, r²SCAN single point with band energies, 2 runs (10 atoms, 32 k-points): 9 s (bands at 3 k-points) and 19 s (bands at 42 k-points) on 4 vCPUs (AMD EPYC).", "Our DFT code, HSE06 single point (10 atoms, 45 k-points): 55 s on 16 vCPUs (AMD EPYC).", "Our DFT code, r²SCAN single point with band energies (10 atoms, 5×5×5 k-mesh, bands at 4 k-points): 18 s on 4 vCPUs (AMD EPYC).", "Our DFT code, r²SCAN DFPT Γ-point phonons, permittivity and Born charges with their ground state (10 atoms, 81 k-points, 192-point k-mesh for the density and further k-points of its own for the field's response): 1.8 min on 16 vCPUs (AMD EPYC).", "pydefect, finite-size charge corrections, 29 runs: 1 to 4 s each on 4 vCPUs (AMD EPYC), summing to 68 s.", "Its runs, timed or not, include those on the perfect crystal, and any on an element, but not those behind its hull of competing phases."]}}